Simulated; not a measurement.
{"formula": "Nb2PdAu", "space_group": "P4/mmm", "property": "Mössbauer parameters", "of": {"nucleus": "197Au"}, "method": {"name": "r²SCAN", "program": "dft", "known_error": "Those of linear gold(I) were 11 to 38% too small, and those of square-planar gold(III) up to 1.9 mm/s off, most of all where the measured one is near zero."}, "notes": ["Spin–orbit coupling is left out, which can move the gradients at and beside Au. In our tests it moved some heavy elements' by next to nothing, and Bi's in Bi₂Se₃ by over half.", "The line was fitted to shifts from −1.47 to +2.45 mm/s, so one outside that range may be further off."], "values": {"sites": {"Au": {"isomer_shift_mm_per_s": null, "quadrupole_splitting_mm_per_s": -1.17, "Vzz_1e21_V_per_m2": -11.0, "asymmetry": 0, "Vzz_axis": "along c"}}}, "structure": {"cell": {"a": 3.981, "c": 4.205}, "sites": [["Nb", "2e", 0, 0.5, 0.5], ["Pd", "1a", 0, 0, 0], ["Au", "1c", 0.5, 0.5, 0]], "relaxed_in": "r²SCAN", "starting_structure": "a calculated one from the Alexandria database"}, "ground_state": {"method": "r²SCAN", "program": "dft", "energy_above_hull_meV_per_atom": 41, "magnetic_order": "none"}, "notes_on_the_results": {"notes": ["The parameters are for atoms at rest. Velocities are for the γ ray of 77.3 keV. The splitting has the sign of eQVzz, for the ground level's tabulated quadrupole moment Q of +547 mb (Stone, IAEA, INDC(NDS)-0833, 2021).", "At Au the isomer shift comes out as +4.20 mm/s.", "By Löwdin's projections in the DFT code, Au's d orbitals hold 9.49 electrons, and dxy + dx²−y² − (dxz + dyz)/2 − dz² is +0.05, with z along the axis of Vzz. These counts move charge from anions to cations, so they compare only between sites with like neighbours, and to about 0.03 electron. A positive imbalance makes Vzz more positive, but uneven p orbitals, which aren't counted, often outweigh it.", "The isomer shift is against a source in Pt, from the density at the nucleus by a straight line that is fitted to the measured shifts of 12 sites. It misses those by nearly a fifth of their range, so the shift isn't given as a value."]}, "run_times": {"this_property": ["r²SCAN single point with electric field gradients (4 atoms, 14,994 k-points): 40 s on 4 vCPUs (Intel Xeon).", "r²SCAN single point with electric field gradients on a coarser k-mesh as a check (4 atoms, 5,850 k-points): 67 s on 4 vCPUs (Intel Xeon).", "r²SCAN single point (4 atoms, 3,136 k-points): 23 s on 4 vCPUs (AMD EPYC).", "Together these used 8.7 vCPU-minutes."]}}